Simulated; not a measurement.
{"formula": "Li3TbY2S6", "space_group": "C2/m", "property": "refractive index and optical absorption", "method": {"name": "r²SCAN by independent particles, moved to HSE06's gap, without excitons, local fields, phonons or spin–orbit coupling", "program": "our DFT code", "known_error": "We have no test with 4f electrons held in the core, and in our tests on 54 other crystals with direct gaps over 1.2 eV, it missed the refractive index measured below the gap by 3% on average."}, "notes": ["The 4f electrons of Tb are held in the core, so every transition from or to them is missing, and the real crystal can absorb light below these onsets.", "The onsets share the error of HSE06's gap. In our tests on six semiconductors with 4f electrons in the core, HSE06's gap was narrower than the measured one, mostly an edge of absorption, by 0.35 eV on average and by up to 0.6.", "Coordinates of k are in the reciprocal axes of the conventional cell.", "The remaining notes are on the crystal's structure and ground state.", "Tb is calculated as trivalent, with its 4f electrons held in the core, so their moment and levels are left out. Its PAW file is pslibrary's, regenerated with an added f projector that was set by agreement with VASP.", "The gap in r²SCAN is usually too narrow, but the 4f levels that are left out, above all Pr's and Tb's, can really lie inside a wide gap, and make the real one narrower still."], "values": {"refractive_index_at_long_wavelengths": 2.31, "electronic_permittivity": 5.35, "refractive_index_at_589_nm": 2.43, "refractive_index_at_589_nm_by_polarisation": {"perpendicular to the ab plane": 2.36, "along a": 2.46, "along b": 2.46}, "birefringence_at_long_wavelengths": 0.089, "birefringence_at_589_nm": 0.108, "abbe_number": 15, "onset_of_direct_absorption_at_1_per_μm_eV": 3.89, "onset_above_band_gap_eV": 1.02, "onset_of_direct_absorption_at_10_per_μm_eV": 3.95, "direct_absorption_at_589_nm_per_μm": 0, "efficiency_of_an_ideal_solar_cell_0.5_μm_thick_by_direct_absorption_percent": 0.1}, "structure": {"cell": {"a": 6.779, "b": 11.744, "c": 6.576, "beta": 110.09}, "sites": [["Li", "2a", 0, 0, 0], ["Li", "4g", 0, 0.3333, 0], ["Tb", "2d", 0, 0.5, 0.5], ["Y", "4h", 0, 0.1666, 0.5], ["S", "4i", 0.249, 0, 0.7501], ["S", "8j", 0.2496, 0.1672, 0.2502]], "relaxed_in": "r²SCAN", "starting_structure": "a calculated one from the Alexandria database"}, "ground_state": {"method": "r²SCAN", "program": "our DFT code", "energy_above_hull_meV_per_atom": 0, "magnetic_order_without_4f_moments": "none"}, "notes_on_the_results": {"notes": ["Every transition is moved up by 0.56 eV, which makes the least direct gap 3.38 eV, as in HSE06. The band gap in HSE06 is 2.87 eV, and without phonons nothing is absorbed between the two.", "The transition across r²SCAN's least direct gap, at the zone-boundary point k = (0.5, 0.5, −0.5), is forbidden or nearly so: its Kane energy 2|p|²/m is under 0.01 eV. The first transition at that point whose mean Kane energy is 1 eV or more lies 0.54 eV higher.", "Direct absorption that is under 1 per μm, but can still matter in a thick piece, begins at the least direct gap of 3.38 eV.", "The polarisations' onsets lie close together: their spread, from where one reaches 1 per μm to where all do, is 0.02 eV.", "Up to 10 eV, the mean ε₂, smoothed by 0.1 eV, has peaks of 9.6 at 4.6 eV and 10 at 6.9 eV.", "Sunlight (AM1.5G) offers 2.6 mA/cm² above the band gap of 2.87 eV, of which a film 500 nm thick on a mirror, with no reflection at its front, absorbs 0.0 by direct transitions. With only the radiative loss of a perfect absorber with that gap, a film's efficiency would be 0.1%. With so indirect a gap a real film also absorbs with a phonon's help, as silicon does, and could be far more efficient."]}, "run_times": {"this_property": ["Our DFT code, HSE06 single point with band energies (12 atoms, 36 k-points, bands at 3 k-points): 34 s on 16 vCPUs (AMD EPYC).", "Our DFT code, r²SCAN single point with independent-particle optics (12 atoms, 80 k-points, 102 bands, k·p interpolation between the k-points): 99 s on 4 vCPUs (Intel Xeon).", "Our DFT code, r²SCAN single point with independent-particle optics (12 atoms, 80 k-points, 1 k-point for the optics, 38 empty bands): 19 s on 4 vCPUs (Intel Xeon).", "Together these used 17 vCPU-minutes."]}}